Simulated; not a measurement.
{"formula": "SnTe", "space_group": "Fm-3m", "property": "a first look at the phonon spectrum and its stability", "method": {"name": "harmonic phonons in a learned potential, starting from the crystal as relaxed in r²SCAN+rVV10", "program": "the learned potential PET-MAD", "settings": {"potential": "PET-MAD"}, "run_in": "PET-MAD", "by_quantity": ["standard entropy: PET-MAD, harmonic, on a structure that the potential relaxed and DFT didn't, at 298 K", "heat capacity: PET-MAD, harmonic, at constant volume, on a structure that the potential relaxed and DFT didn't, at 298 K", "highest phonon at Γ without LO–TO splitting: PET-MAD, harmonic, on a structure that the potential relaxed and DFT didn't; too near zero to be told from an imaginary frequency"], "in_general": "The potential, and not DFT, relaxes the crystal. Force constants come from moving each atom in a supercell. A potential has no electric fields or spins, so the LO–TO splitting is missing. In PET-MAD, 14 of 217 non-magnetic crystals known at room temperature have imaginary modes, and nine in ten of the stable ones' entropies lie within 8% of measured ones (CRC Handbook; Robie and Hemingway, 1995). The potential gives the forces, and no DFT is run. Our own scripts relax the crystal, and find the force constants and frequencies at the calculated wavevectors. phonopy interpolates, and the scripts sum over its modes."}, "notes": ["Harmonic phonons in the learned potential PET-MAD, which learned r²SCAN, from moving each atom in a supercell at least 22 Å across. The potential itself relaxed the crystal, to 32.56 Å³ per atom, and every value here is for that structure, which DFT didn't relax. The potential has no electric fields, so a polar insulator's LO–TO splitting is missing, and the top of its spectrum may be too low.", "Dispersion: every mode's frequency in cm⁻¹ along three lines from Γ, in the reciprocal axes of the conventional cell, up to the wave that doubles the primitive cell. A point with * is interpolated."], "values": {"has_no_imaginary_phonon_by_a_learned_potential": true, "lowest_optical_phonon_at_Γ_(negative_if_imaginary)_by_a_learned_potential_in_cm⁻¹": 7, "highest_phonon_at_Γ_without_the_LO_shift_by_a_learned_potential_in_cm⁻¹": 7, "lowest_phonon_among_the_waves_that_double_the_cell_(negative_if_imaginary)_by_a_learned_potential_in_cm⁻¹": 27, "most_imaginary_phonon_(negative_or_0_if_there_is_none)_by_a_learned_potential_in_cm⁻¹": 0, "top_of_the_phonon_spectrum_by_a_learned_potential_in_cm⁻¹": 128, "mean_phonon_frequency_by_a_learned_potential_in_cm⁻¹": 70, "ratio_of_the_lowest_phonon_gap's_upper_edge_to_its_lower_(1_if_there_is_no_gap)_by_a_learned_potential": 1, "zero-point_energy_by_a_learned_potential_in_meV_per_atom": 13.0, "vibrational_entropy_at_298_K_by_a_learned_potential_in_J/(K·mol_of_atoms)": 54.0, "harmonic_heat_capacity_at_298_K_by_a_learned_potential_in_J/(K·mol_of_atoms)": 24.7}, "structure": {"cell": {"a": 6.33}, "sites": [["Sn", "4a", 0, 0, 0], ["Te", "4b", 0.5, 0.5, 0.5]], "relaxed_in": "r²SCAN+rVV10", "starting_structure": "a measured one from the Crystallography Open Database"}, "notes_on_the_results": {"notes": ["Stability: no mode is imaginary at the wavevectors that were calculated, and the interpolation finds none between them, though it can miss a weak instability to a uniform strain.", "At Γ the optical modes are at 7 (×3) cm⁻¹. The whole spectrum's top is 128 cm⁻¹.", "On the zone's boundary, where a wave doubles the cell, the lowest mode at each point is 27 cm⁻¹ at X and 68 cm⁻¹ at L. The softest has 63% of its kinetic energy on Sn and 37% on Te, and moves the atoms mostly across the wavevector. Sn moves furthest.", "The spectrum has no gap wider than 6 cm⁻¹.", "The mean frequency is 70 cm⁻¹. By element it is 66 for Sn and 74 for Te. At 298 K the root-mean-square displacement along one axis is 0.147 Å for Sn and 0.130 Å for Te. No displacement here counts as a value, and each may be far off, since they rest on a mode that is too near zero beside the calculation's noise.", "The zero-point energy is 13.0 meV per atom, and the vibrational free energy, with it, is −89 meV per atom at 298 K, −288 at 600 K and −612 at 1000 K. At 298 K the entropy is 54.0 and the heat capacity at constant volume 24.7 J/(K·mol of atoms), which is 99% of 3R. These leave out anharmonicity, thermal expansion and any part of the electrons or spins.", "Along (ζ, 0, 0), ζ = 0: 0 (×3), 7 (×3); ζ = 1/4*: 19 (×2), 26 (×2), 48, 110; ζ = 1/2: 25 (×2), 30 (×2), 80, 98; ζ = 3/4*: 27 (×2), 38 (×2), 69, 83; ζ = 1: 27 (×2), 36, 41 (×2), 58.", "Along (ζ, ζ, 0), ζ = 0: as above; ζ = 1/4: 21, 26, 41, 56, 90, 124; ζ = 1/2: 36, 42, 64, 93, 96, 101; ζ = 3/4: 38, 53, 54, 67, 84, 98; ζ = 1: 27 (×2), 36, 41 (×2), 58.", "Along (ζ, ζ, ζ), ζ = 0: as above; ζ = 1/8*: 26 (×2), 33, 55 (×2), 90; ζ = 1/4*: 45 (×2), 58, 90 (×2), 127; ζ = 3/8*: 59 (×2), 85, 99 (×2), 119; ζ = 1/2: 68 (×2), 95, 96 (×2), 115."]}, "run_times": {"this_calculation": ["The learned potential PET-MAD, relaxation, and finite-displacement phonons in a supercell (256 atoms, 12 displacements): 24 s on 4 vCPUs (AMD EPYC).", "phonopy, phonon spectrum and thermal properties from given force constants (2 atoms): 1 s on 4 vCPUs (Intel Xeon).", "phonopy, phonon dispersion from given force constants (2 atoms): 1 s on 4 vCPUs (Intel Xeon).", "Together these used 1.7 vCPU-minutes."]}}